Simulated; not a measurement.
{"formula": "Pd2Pt2Sn", "space_group": "C2/m", "property": "Mössbauer parameters", "of": {"nucleus": "119Sn"}, "method": {"name": "r²SCAN", "program": "dft", "known_error": "In our tests its isomer shifts missed 27 measured ones by 0.12 mm/s on average, and its splittings were typically a quarter off, and too large for tin(II)."}, "notes": ["The parameters are for atoms at rest. Velocities are for the γ ray of 23.87 keV. The splitting has the sign of eQVzz, for the excited level's tabulated quadrupole moment Q of −132 mb (Stone, IAEA, INDC(NDS)-0833, 2021).", "The isomer shift is against CaSnO₃ or SnO₂, from the density at the nucleus by a straight line that is fitted to the measured shifts of 27 sites. How well it ranks similar crystals hasn't been tested.", "Spin–orbit coupling is left out, which can move the gradients at and beside Pt and Sn. In our tests it moved some heavy elements' by next to nothing, and Bi's in Bi₂Se₃ by over half."], "values": {"sites": {"Sn": {"isomer_shift_mm_per_s": 1.23, "quadrupole_splitting_mm_per_s": 0.23, "Vzz_1e21_V_per_m2": -2.77, "asymmetry": 0.07, "Vzz_axis": "at 17° to its shortest bond (to Pd)"}}}, "structure": {"cell": {"a": 8.819, "b": 4.073, "c": 6.206, "beta": 134.34}, "sites": [["Pd", "4i", 0.1956, 0, 0.7965], ["Pt", "4i", 0.4009, 0, 0.6005], ["Sn", "2a", 0, 0, 0]], "relaxed_in": "r²SCAN", "starting_structure": "a calculated one from the Alexandria database"}, "ground_state": {"method": "r²SCAN", "program": "dft", "energy_above_hull_meV_per_atom": 47, "magnetic_order": "none"}, "notes_on_the_results": {"notes": ["By Löwdin's projections, Sn's valence shell holds 1.31 s and 2.69 p electrons, of which the p orbital along the axis of Vzz holds 0.91 electrons, and the two across it 0.89 each on average. These counts move charge from anions to cations, so they compare only between sites with like neighbours, and to about 0.03 electron. In our tests an imbalance of under 0.2 electron followed the gradient poorly. In a few test crystals an s electron was worth about +3.6 mm/s of shift, and a p electron −0.4."]}, "run_times": {"this_property": ["r²SCAN single point with electric field gradients, 2 runs (5 atoms): 9 s (2,400 k-points) and 35 s (5,324 k-points) on 16 vCPUs.", "r²SCAN single point (5 atoms, 1,152 k-points): 25 s on 4 vCPUs (AMD EPYC).", "Together these used 13 vCPU-minutes."]}}